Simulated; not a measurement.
{"material": "A free film of polar orthorhombic (Pca2₁) Hf0.5Zr0.5O2 with (001) faces, 2 layers of cations thick, at its crystal's own lattice, with 1 × (F⁻ added on the polarisation's positive face and O replaced by F on its negative one) in the cell", "series": ["A free film of polar orthorhombic (Pca2₁) Hf0.5Zr0.5O2 with (001) faces, at its crystal's own lattice, with 1 × (F⁻ added on the polarisation's positive face and O replaced by F on its negative one) in the cell. What changes is the thickness.", "A free film of polar orthorhombic (Pca2₁) Hf0.5Zr0.5O2 with (001) faces, 2 layers of cations thick, at its crystal's own lattice. What changes is what cancels the polarisation's bound charge.", "A free film of a compound in the phase polar orthorhombic (Pca2₁) with (001) faces, 2 layers of cations thick, at its crystal's own lattice, with 1 × (F⁻ added on the polarisation's positive face and O replaced by F on its negative one) in the cell. What changes is the compound."], "method": "Plane-wave PAW DFT in VASP 6.6.1, with static nuclei and a 600 eV cutoff, on a neutral periodic film of Zr2Hf2O7F2 with 14 Å of vacuum and a dipole correction. It was cut from the crystal's r²SCAN+rVV10 structure (indexed on a cell of 5.249, 5.038 and 5.061 Å at 90.0°, 90.0° and 90.0°), with a face of 5.038 × 5.249 Å at 90.0°. Hf and Zr fill alternate planes, which cross the film. Energies are on a 2×2 k-mesh that is shifted off Γ. Levels are on a 2×2 one with Γ, which can miss a band's edge, and so are HSE06's energies, as differences from r²SCAN+rVV10's. One-shot HSE06 is HSE06's energy and levels on r²SCAN+rVV10's orbitals, without self-consistency. There is no vibrational energy, substrate or electrode. The learned potential PET-MAD, with an electrostatic term of ours, relaxed 768 arrangements of a face on 1 cut of the crystal, with the inside held, and then 36 whole films. It also relaxed 4 starts made from the forms that like films take at another thickness or strain, in a smaller cell or in a like compound, or from its own with Hf and Zr exchanged. With steps from PET-MAD, r²SCAN+rVV10 relaxed 2 structures, and this is the lowest that keeps the phase. The others ended -0.24 eV from it. No larger cell was searched, and no other phase unless this film or a like one fell into it. Every atom was free, with no symmetry. The other functionals' values are single points on that structure and on its crystal's. By our own marks, a film keeps its phase if at most a twentieth of its middle layers' bonds break, as few are new, and as vectors they lie within 0.35 Å of the crystal's on average. A bond that moves by over 1.2 Å counts as broken.", "known_errors": ["We have no measured energy for this sort of ending.", "The crystals' ionisation energies in HSE06, one-shot or self-consistent, against 9 from photoemission on oxides and GaN: 7% off on average (our mark is 10%), and 3 are too large in size; the changes between them are 71% off (mark 50%), and 24 of 27 go the right way. This missed our marks.", "A search with twice the effort, from another seed, found a lower form, by over 0.02 J/m², in 3 of 34 films with an ending or moved ions that keep their phase. The largest gain was 0.09 J/m², or 8% of their mean surface energy.", "The records give the forms so found, but a film with no such start may have missed as much.", "In PBEsol, Quantum ESPRESSO's energies for each area differ from VASP's by 1.1% on average, in 82 of our bare films.", "On average over the 306 of our bare Hf0.5Zr0.5O2 films that had both, one-shot HSE06 differs from self-consistent HSE06 by 0.2% in the energy for each area, +0.05 eV (+0.6%) in the ionisation energy and +0.13 eV (+2.4%) in the gap."], "doubts": ["Some of these results are doubtful; see the notes after them."], "thickness_at_the_crystal's_density_nm": 0.51, "r²SCAN+rVV10_phase": "Of the 14 bonds that its middle has as cut, it has broken 0, and it has made 0 new. As vectors they lie 0.35 Å from the crystal's. The coordination there is 5.4. So it keeps its phase. It is only metastable, as another film that was found lies 0.24 eV a cell (59 meV per cation) lower in r²SCAN+rVV10, at the same lattice. Of the 14 bonds that that one's middle has as cut, it has broken 0, and it has made 1 new. As vectors they lie 0.49 Å from the crystal's. The coordination there is 5.3. So it has left its phase, as it was cut.", "energies": {"about": "The film's energy over that of its crystal and the gases, for the area of its two faces, so it's their mean. The cell takes up 2 HF and gives off 1 H2O, as free molecules at 0 K.", "surface_energy_J_per_m2": {"r²SCAN+rVV10": 1.135, "r²SCAN": 0.931, "PBEsol": 0.895, "LDA": 1.049, "one-shot HSE06": 0.855, "HSE06": 0.853, "spread_as_percent_of_the_main_value": 25}, "the_compound's_usual_phase": "monoclinic (P2₁/c)", "the_film's_energy_over_that_phase's_crystal_and_the_gases_meV_per_cation": {"r²SCAN+rVV10": 976.0, "r²SCAN": 823.4, "PBEsol": 794.4, "LDA": 909.3, "one-shot HSE06": 772.1, "HSE06": 771.0}, "its_own_crystal's_part_of_that_meV_per_cation": {"r²SCAN+rVV10": 39.3, "r²SCAN": 55.3, "PBEsol": 55.8, "LDA": 43.9, "one-shot HSE06": 66.7, "HSE06": 67.1}, "energy_of_the_change_from_the_bare_film_eV": {"for": "each pair of charges", "r²SCAN+rVV10": -1.642, "r²SCAN": -1.483, "PBEsol": -1.408, "LDA": -1.83, "one-shot HSE06": -1.17, "HSE06": -1.168, "methods_agree_on_the_sign": "yes"}}, "r²SCAN+rVV10_stress": {"about": "The film's stress beyond its crystal's, as the mean of its two faces. It's positive where a face would shrink, and x is along the cell's first axis.", "surface_stress_N_per_m": {"xx": 0.11, "yy": -1.11, "xy": -0.49}}, "r²SCAN+rVV10_polarisation": {"the_crystal's_bound_charge_by_formal_charges": "0.91 e on each face of the cell (55 μC/cm²), positive on the bottom", "opposite_charge_of_the_moved_ions_e": 1, "cations'_mean_shift_against_the_anions_along_x_y_and_the_normal_A": {"in_the_crystal": [0.0, 0.0, -0.289], "in_the_film's_middle": [0.05, -0.095, -0.326]}, "about_that_shift": "The film's is only rough, and can be about 0.1 Å off. It's taken from the anions that are bonded to its middle cations, so it weighs them unevenly and takes in the next layers too."}, "levels_eV": {"the_top's_vacuum_over_the_bottom's": {"r²SCAN+rVV10": -0.03, "r²SCAN": -0.03, "PBEsol": -0.04, "LDA": -0.03, "HSE06": -0.04}, "about_the_edges": "Against the vacuum beside each face. The film's own edges are its last filled and first empty levels, wherever in the film they lie. The crystal's edges are those of the bulk, placed by the mean potential at the middle layers' cations, so they leave out surface states and confinement.", "the_film's_own_edges": {"r²SCAN+rVV10": {"top": {"ionisation_energy": 7.61, "electron_affinity": 3.41}, "bottom": {"ionisation_energy": 7.64, "electron_affinity": 3.44}, "gap": 4.2}, "one-shot HSE06": {"top": {"ionisation_energy": 8.38, "electron_affinity": 2.93}, "bottom": {"ionisation_energy": 8.41, "electron_affinity": 2.97}, "gap": 5.45}, "HSE06": {"top": {"ionisation_energy": 8.38, "electron_affinity": 3.05}, "bottom": {"ionisation_energy": 8.42, "electron_affinity": 3.09}, "gap": 5.33}}, "the_crystal's_edges": {"r²SCAN+rVV10": {"top": {"ionisation_energy": 7.74, "electron_affinity": 3.16}, "bottom": {"ionisation_energy": 7.77, "electron_affinity": 3.19}, "gap": 4.58}, "one-shot HSE06": {"top": {"ionisation_energy": 8.5, "electron_affinity": 2.67}, "bottom": {"ionisation_energy": 8.53, "electron_affinity": 2.7}, "gap": 5.83}, "HSE06": {"top": {"ionisation_energy": 8.52, "electron_affinity": 2.79}, "bottom": {"ionisation_energy": 8.56, "electron_affinity": 2.83}, "gap": 5.73}}}, "r²SCAN+rVV10_structure": {"about": "Coordinations are Hoppe's effective ones, with their weighted bond lengths. An anion's charge is Bader's, with its hydrogens'. A face's anions are those down to 1.2 Å under its outer layer of cations.", "space_group_within_0.05_A": "P1", "its_cut_leaves_two_like_faces": false, "the_crystal": {"coordination": 6.8, "bond_A": 2.139, "bader_charge_e": 2.67, "anions": ["4 O on 3 cations at 2.11 Å, -1.33 e", "4 O on 4 cations at 2.18 Å, -1.34 e"]}, "layers_of_cations_from_the_top": {"coordination": [5.8, 5.0], "bond_A": [2.096, 2.033], "bader_charge_e": [2.64, 2.62]}, "spacings_between_them_A": [2.292], "their_changes_from_the_crystal's_percent": [-9.4], "each_face's_anions_and_any_foreign_ones_inside": {"top": ["1 F on 2 cations at 2.11 Å, -0.75 e", "1 O on 2 cations at 1.98 Å, -1.19 e", "2 O on 3 cations at 2.13 Å, -1.33 e"], "bottom": ["1 F on 1 cation at 1.94 Å, -0.73 e", "1 O on 2 cations at 1.97 Å, -1.25 e", "1 O on 3 cations at 2.17 Å, -1.26 e", "2 O on 4 cations at 2.17 Å, -1.35 e"]}, "cell_A": [[5.038, 0.0, 0.0], [-0.002, 5.249, 0.0], [0.0, 0.0, 19.2]], "fractional_positions": {"F": "0.5710 0.7781 0.6347; 0.3953 0.0910 0.3653", "O": "0.4912 0.2747 0.6325; 0.0787 0.8845 0.5571; 0.9311 0.3951 0.5532; 0.5426 0.7570 0.5028; 0.4458 0.2674 0.5015; 0.8701 0.1127 0.4422; 0.1141 0.6239 0.4191", "Zr": "0.3097 0.5269 0.5772; 0.7919 0.4766 0.4555", "Hf": "0.7120 0.0522 0.5675; 0.2313 0.9705 0.4505"}}, "notes_on_the_results": {"doubts": ["Its polar shift is only rough, and can be off by up to 40% of the crystal's. It's taken from its middle cations' bonded anions alone, as the film is too thin or too rearranged for their whole cages.", "No barrier towards the lower film was calculated, so this one may only rest on a shoulder on the way there.", "The bare film leaves this phase, so the energy of the change from it includes that, and is only rough. "]}, "run_times": ["a crystal's r²SCAN+rVV10 relaxation in VASP, with steps from PET-MAD, 6 runs (12 to 24 atoms): 219 to 776 s each on 16 vCPUs (AMD EPYC, Intel Xeon).", "a search of the faces with the learned potential PET-MAD, 5 runs (12 to 13 atoms): 99 to 213 s each on 16 vCPUs (AMD EPYC, Intel Xeon).", "a film's r²SCAN+rVV10 relaxation in VASP, with steps from PET-MAD, 7 runs (12 to 13 atoms): 178 to 1,176 s each on 8 vCPUs (AMD EPYC, Intel Xeon).", "relaxations with the learned potential PET-MAD, 4 runs (12 to 13 atoms): 26 to 29 s each on 8 vCPUs (AMD EPYC, Intel Xeon).", "a film's single points in VASP, in r²SCAN+rVV10, r²SCAN, PBEsol and the LDA, with Bader's charges by critic2, 2 runs (12 to 13 atoms): 199 to 200 s each on 8 vCPUs (AMD EPYC).", "a film's one-shot HSE06 single point in VASP, after one in r²SCAN+rVV10, 2 runs (12 to 13 atoms): 110 to 126 s each on 16 vCPUs (AMD EPYC, Intel Xeon).", "a film's HSE06 single point in VASP, after one in r²SCAN+rVV10, 2 runs (12 to 13 atoms): 282 to 325 s each on 16 vCPUs (AMD EPYC).", "a crystal's single points in VASP, in r²SCAN+rVV10, r²SCAN, PBEsol and the LDA, with Bader's charges by critic2 (12 atoms): 192 s on 8 vCPUs (AMD EPYC).", "a crystal's one-shot HSE06 single point in VASP, after one in r²SCAN+rVV10, 3 runs (12 atoms): 125 to 210 s each on 8 vCPUs (AMD EPYC).", "a crystal's HSE06 single point in VASP, after one in r²SCAN+rVV10 (12 atoms): 576 s on 16 vCPUs (Intel Xeon).", "a crystal's single points in VASP, in r²SCAN+rVV10, r²SCAN, PBEsol and the LDA, with Bader's charges by critic2, 2 runs (12 atoms): 215 to 322 s each on 16 vCPUs (AMD EPYC).", "a crystal's HSE06 single point in VASP, after one in r²SCAN+rVV10, 2 runs (12 atoms): 929 to 1,308 s each on 32 vCPUs (AMD EPYC).", "a molecule's r²SCAN+rVV10 relaxation in VASP, and its single points in the other functionals, 2 runs (2 to 3 atoms): 457 to 496 s each on 16 vCPUs (AMD EPYC)."]}